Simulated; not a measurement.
{"title": "The residual resistivity of TiSi2 (C54) with Rh on sites of Ti, 2.9 for each 100 of all its sites, which is 9% of its Ti sites", "composition, at.%": {"Ti": 30.5, "Si": 66.7, "Rh": 2.9}, "the perfect crystal": "TiSi2 (C54), Fddd (70)", "series": ["The residual resistivity of TiSi2 (C54) with Rh on sites of Ti", "The residual resistivity of TiSi2 (C54) with defects, about 3 for each 100 of all the crystal's sites", "The residual resistivity of silicides with Rh on sites of the other element, about 3 for each 100 of all the crystal's sites"], "method": "The Kubo–Greenwood formula, summed by our own script on the levels and velocities of plane-wave PAW DFT in VASP 6.6.1, in r²SCAN, PBEsol and LDA, all on structures that PBEsol relaxed at 400 eV on 2×2×2 k-points. Each method has one self-consistent run on each cell, on 8 other inequivalent k-points, at 400 eV, with a Gaussian smearing of 0.1 eV and the PBE PAW datasets Si, Ti_pv and Rh. The runs have no spin, and no moments were tried. A periodic cell conducts perfectly by itself, so each one's conductivity, as a mean over directions, was summed with an added scattering rate η of 0.1 to 0.5 eV (a Lorentzian's half width), and fitted to 1/(ρ + aη) + cη. The result is the cells' mean ρ, and the extrapolation is our own. The atoms are at rest, so it leaves out phonons, as well as grain boundaries, surfaces, spin–orbit coupling and localisation beyond the cell.", "structures found by": "Three supercells of different shapes each had 70 Ti and 140 Si sites. In each, 6 random Ti atoms were replaced by Rh. Each cell was shaken and relaxed on the learned potential PET-MAD, and PBEsol then relaxed its atoms and its cell. The disorder is frozen in, and wasn't annealed. We didn't calculate whether the crystal would hold so much, or would hold it in this form, so a real film may instead have other defects, clusters or a second phase.", "our tests": "We compared about 680 of our results with about 3 defects for each 100 sites, in PBEsol, with the dilute limit by another method and program, which they needn't match exactly. In hosts with ample carriers, about 530 defects with no spin gave a median of 0.99 times that limit, with four fifths between 0.78 and 1.22 times, and all between 0.3 and 2.5. Another 70 weak scatterers, whose limit is under 5 µΩ·cm, gave 0.8 to 2.3 times, and 34 that were run with spin 0.2 to 1.9. In semimetals and other hosts with few carriers, 46 gave 0.1 to 3.3 times. That leaves out the cases that we call unresolved and ten whose guests lay in another place, and no larger amount was compared. The functionals share these errors, so their spread is no bound on them.", "lab check": "This method narrowly passed its lab check on crystals. r²SCAN (or PBEsol, for three with moments) was off by a factor of 1.32 on average, where our limit for passing is 1.35, against the measured residual resistivities of 21 crystals with 2 to 26% of vacancies or solutes. It gave 0.6 to 1.3 times the measured value, but 3.5 times for one nitride whose perfect crystal is unstable. It put in the right order all ten pairs that differ only in amount, and whose measured values differ by over 20%. None had interstitials or exchanged atoms, and none was of NiAl, TiN, Ru, Mo, Rh or Ir.", "results": {"r²SCAN": {"the residual resistivity, in µΩ·cm": 114, "the same from each cell alone, µΩ·cm": [125, 113, 102], "the same from η of 0.2 to 0.6 eV, µΩ·cm": 120, "the same for the perfect crystal, which should give zero, µΩ·cm": 1.1, "states at the Fermi level, per eV and atom": 0.32, "the perfect crystal's states there": 0.36}, "PBEsol": {"the residual resistivity, in µΩ·cm": 115, "the same from each cell alone, µΩ·cm": [126, 116, 103], "the same from η of 0.2 to 0.6 eV, µΩ·cm": 121, "the same for the perfect crystal, which should give zero, µΩ·cm": 1.4, "states at the Fermi level, per eV and atom": 0.35, "the perfect crystal's states there": 0.39}, "LDA": {"the residual resistivity, in µΩ·cm": 116, "the same from each cell alone, µΩ·cm": [127, 117, 103], "the same from η of 0.2 to 0.6 eV, µΩ·cm": 122, "the same for the perfect crystal, which should give zero, µΩ·cm": 1.4, "states at the Fermi level, per eV and atom": 0.35, "the perfect crystal's states there": 0.4}}, "the methods' range, as % of their mean": 2, "the resistivity over the number of defects for each 100 of all the sites, µΩ·cm": {"r²SCAN": 40, "PBEsol": 40, "LDA": 41}, "each element's rough share of the states at the Fermi level within the atoms' spheres, in r²SCAN, %": {"Ti": 74, "Si": 18, "Rh": 8}, "the relaxed cells, in PBEsol": {"density, g/cm³": 4.39, "the perfect crystal's density, g/cm³": 4.18, "swelling over the perfect crystal with as many sites, % by volume (unsure by 0.5 points or more)": -0.6, "the largest principal strain of any cell against the perfect crystal, at equal volumes, % (unsure by up to 2 points)": 0.4, "rms move of the atoms from their sites, Å": 0.04, "shortest and typical distance from an atom of the first element to the nearest of the second, Å": {"Rh–Rh": [3.23, 4.38], "Rh–Ti": [3.13, 3.16], "Rh–Si": [2.46, 2.5], "Ti–Ti": [3.13, 3.15], "Ti–Si": [2.48, 2.53], "Si–Si": [2.45, 2.5]}}, "the first cell": {"vectors, Å": [[-4.727, -12.24, 4.258], [4.729, 4.08, 12.778], [-11.824, 8.163, 4.259]], "atoms, Å": [["Si", -15.35, -3.34, 10.62], ["Si", -3.54, -8.89, 6.39], ["Si", -14.18, -2.78, 12.77], ["Si", -2.37, -5.38, 8.55], ["Si", -3.52, -3.4, 6.41], ["Si", -3.52, -0.69, 6.37], ["Si", -2.37, -2.76, 8.53], ["Si", -2.37, 2.74, 8.52], ["Si", -1.18, 0.71, 6.38], ["Si", -1.18, 3.36, 6.39], ["Si", 0.0, 1.34, 8.51], ["Si", -4.72, -5.43, 12.79], ["Si", -3.58, -7.51, 10.62], ["Si", -3.6, -4.73, 10.69], ["Si", -2.35, -6.86, 12.75], ["Si", -2.37, -1.33, 12.77], ["Si", -1.19, -3.3, 10.65], ["Si", -1.19, -0.69, 10.64], ["Si", 0.0, -2.77, 12.77], ["Si", 0.01, 2.79, 12.78], ["Si", 1.18, 0.73, 10.64], ["Si", 1.18, 3.37, 10.65], ["Si", 2.36, 1.29, 12.79], ["Si", -2.37, -5.39, 17.04], ["Si", -1.16, -7.45, 14.89], ["Si", -1.18, -4.78, 14.91], ["Si", -4.76, -10.85, 4.23], ["Si", -4.74, -5.36, 4.26], ["Si", 1.18, -3.36, 14.9], ["Si", 1.18, -0.77, 14.9], ["Si", -2.36, -6.81, 4.26], ["Si", -2.38, -1.31, 4.23], ["Si", -1.16, -3.41, 2.16], ["Si", -1.14, -0.65, 2.11], ["Si", -11.84, 5.44, 8.53], ["Si", -4.71, -9.51, 8.51], ["Si", -5.92, 0.8, 6.4], ["Si", -5.91, 3.39, 6.39], ["Si", -4.74, 1.31, 8.53], ["Si", -9.46, -5.43, 12.78], ["Si", -3.54, 4.77, 6.39], ["Si", -8.27, -4.79, 10.65], ["Si", -2.36, 5.41, 8.51], ["Si", -7.06, -1.37, 12.75], ["Si", -5.92, -3.36, 10.65], ["Si", -5.93, -0.7, 10.64], ["Si", -4.73, -2.76, 12.79], ["Si", -4.73, 2.76, 12.78], ["Si", -3.55, 0.7, 10.65], ["Si", -3.54, 3.38, 10.65], ["Si", -2.37, 1.35, 12.77], ["Si", -2.36, 6.82, 12.78], ["Si", -1.17, 4.79, 10.64], ["Si", -5.9, -4.78, 14.91], ["Si", 0.01, 5.4, 12.77], ["Si", -4.72, -1.31, 17.02], ["Si", -3.55, -3.37, 14.91], ["Si", -3.55, -0.71, 14.9], ["Si", -2.36, -2.74, 17.03], ["Si", -7.08, -1.33, 4.27], ["Si", -1.23, 0.69, 14.88], ["Si", -1.21, 3.4, 14.92], ["Si", -4.73, -2.76, 4.26], ["Si", -4.72, 2.75, 4.26], ["Si", -3.55, 0.76, 2.12], ["Si", -8.27, -8.86, 6.39], ["Si", -2.36, 1.31, 4.25], ["Si", -7.1, -5.4, 8.53], ["Si", -5.9, -7.46, 6.37], ["Si", -5.91, -4.86, 6.39], ["Si", -4.71, -6.83, 8.51], ["Si", -4.74, -1.29, 8.51], ["Si", -8.28, 4.82, 6.4], ["Si", -8.28, 7.43, 6.4], ["Si", -7.1, 5.42, 8.53], ["Si", -11.83, -1.34, 12.79], ["Si", -10.63, -3.34, 10.67], ["Si", -10.62, -0.75, 10.65], ["Si", -9.44, -2.85, 12.79], ["Si", -9.48, 2.8, 12.77], ["Si", -8.31, 0.74, 10.68], ["Si", -8.29, 3.36, 10.64], ["Si", -7.06, 1.38, 12.81], ["Si", -7.09, 6.82, 12.78], ["Si", -5.91, 4.77, 10.66], ["Si", -5.91, 7.44, 10.66], ["Si", -4.73, 5.42, 12.78], ["Si", -9.46, -1.31, 17.04], ["Si", -8.27, -3.36, 14.92], ["Si", -8.28, -0.76, 14.88], ["Si", -7.09, -2.76, 17.03], ["Si", -7.08, 2.79, 17.03], ["Si", -5.92, 0.71, 14.91], ["Si", -5.9, 3.37, 14.9], ["Si", -4.73, 1.32, 17.05], ["Si", -9.46, 2.74, 4.25], ["Si", -3.54, 4.79, 14.9], ["Si", -3.55, 7.45, 14.9], ["Si", -7.1, 1.32, 4.26], ["Si", -11.79, -5.4, 8.51], ["Si", -10.64, -7.46, 6.39], ["Si", -10.65, -4.84, 6.38], ["Si", -9.45, -6.82, 8.53], ["Si", -9.45, -1.28, 8.48], ["Si", -8.27, -3.46, 6.39], ["Si", -8.24, -0.61, 6.37], ["Si", -7.1, -2.76, 8.51], ["Si", -7.1, 2.76, 8.53], ["Si", -13.0, 0.71, 10.63], ["Si", -1.18, -4.79, 6.39], ["Si", -11.87, 1.34, 12.74], ["Si", 0.0, -1.33, 8.51], ["Si", -10.65, 4.79, 10.65], ["Si", -10.66, 7.46, 10.65], ["Si", -9.48, 5.43, 12.78], ["Si", 2.37, 2.77, 8.53], ["Si", -8.27, 8.85, 10.66], ["Si", -12.99, -0.76, 14.92], ["Si", -7.09, 9.49, 12.79], ["Si", 0.0, -5.37, 12.78], ["Si", -10.58, 0.71, 14.95], ["Si", -10.61, 3.39, 14.9], ["Si", -9.45, 1.33, 17.04], ["Si", -9.46, 6.86, 17.03], ["Si", -8.28, 4.81, 14.91], ["Si", -8.28, 7.46, 14.91], ["Si", -7.1, 5.4, 17.04], ["Si", -7.16, 10.85, 17.07], ["Si", -5.91, 8.89, 14.91], ["Si", -10.64, -0.75, 19.22], ["Si", -9.46, 5.34, 4.27], ["Si", -14.16, -1.28, 8.52], ["Si", -8.32, 0.7, 19.13], ["Si", -13.03, -0.7, 6.39], ["Si", -11.74, -2.72, 8.55], ["Si", -11.83, 2.75, 8.52], ["Si", -10.65, 0.8, 6.38], ["Si", -10.65, 3.38, 6.39], ["Si", -9.46, 1.3, 8.52], ["Si", -9.46, 6.84, 8.53], ["Ti", -2.33, -8.18, 8.51], ["Ti", -1.17, 2.04, 10.65], ["Ti", -2.4, -0.01, 8.5], ["Ti", -3.52, -6.12, 14.9], ["Ti", 0.03, 4.1, 8.5], ["Ti", -1.18, -2.04, 14.9], ["Ti", -2.35, -4.07, 12.79], ["Ti", 0.01, -0.01, 12.76], ["Ti", -5.88, -10.22, 6.37], ["Ti", 2.38, 4.1, 12.76], ["Ti", -3.54, -6.11, 6.39], ["Ti", -4.71, -8.16, 4.26], ["Ti", -1.21, -2.05, 6.39], ["Ti", -2.4, -4.08, 4.28], ["Ti", 1.2, 2.04, 6.39], ["Ti", -0.01, -0.02, 4.24], ["Ti", -3.54, 6.11, 10.65], ["Ti", -4.73, 4.08, 8.52], ["Ti", -5.94, -2.01, 14.9], ["Ti", -7.09, -4.09, 12.78], ["Ti", -3.54, 2.04, 14.92], ["Ti", -4.75, 0.0, 12.77], ["Ti", -1.18, 6.12, 14.91], ["Ti", -2.34, 4.07, 12.78], ["Ti", -8.27, -6.13, 6.39], ["Ti", -4.72, -4.07, 17.04], ["Ti", -7.09, -4.05, 4.25], ["Ti", -3.55, 2.03, 6.38], ["Ti", -4.73, 0.02, 4.26], ["Ti", -5.89, -6.12, 10.64], ["Ti", -7.08, -8.15, 8.52], ["Ti", -3.57, -2.04, 10.65], ["Ti", -4.72, -4.12, 8.54], ["Ti", -10.63, -2.05, 14.92], ["Ti", -11.82, -4.07, 12.78], ["Ti", -8.28, 2.05, 14.92], ["Ti", -5.91, 6.11, 14.91], ["Ti", -7.11, 4.08, 12.78], ["Ti", -8.27, -2.04, 19.17], ["Ti", -4.73, 8.18, 12.78], ["Ti", -7.1, -0.01, 17.02], ["Ti", -8.28, 2.06, 6.39], ["Ti", -4.71, 4.07, 17.04], ["Ti", -5.93, 6.14, 6.38], ["Ti", -7.1, 4.09, 4.26], ["Ti", -8.29, -2.05, 10.63], ["Ti", -9.45, -4.06, 8.51], ["Ti", -5.95, 2.02, 10.66], ["Ti", -7.13, 0.0, 8.53], ["Ti", 1.18, -2.03, 10.65], ["Ti", -0.01, -4.08, 8.52], ["Ti", -8.25, 10.24, 14.93], ["Ti", -9.46, 8.16, 12.78], ["Ti", -10.63, 2.06, 19.16], ["Ti", -11.8, -0.01, 17.05], ["Ti", -13.01, 2.04, 6.39], ["Ti", -9.46, 4.04, 17.04], ["Ti", -10.65, 6.11, 6.4], ["Ti", -7.12, 8.18, 17.05], ["Ti", -12.97, -2.0, 10.66], ["Ti", -10.65, 2.05, 10.63], ["Ti", -11.81, 0.02, 8.51], ["Ti", -8.28, 6.12, 10.66], ["Ti", -9.47, 4.08, 8.52], ["Rh", -1.08, -6.16, 10.63], ["Rh", -3.56, -2.05, 2.11], ["Rh", -5.93, -2.06, 6.42], ["Rh", -9.54, 0.05, 12.81], ["Rh", -10.74, -2.09, 6.38], ["Rh", -14.07, -4.02, 8.5]]}, "run_times": ["relaxations with the learned potential PET-MAD, and not DFT, 4 runs (210 atoms): 32 to 36 s each on 4 vCPUs (AMD EPYC, Intel Xeon).", "PBEsol relaxation, in VASP, 4 runs (210 atoms): 601 to 3,097 s each on 32 vCPUs (AMD EPYC, Intel Xeon).", "r²SCAN single point with optical matrix elements, in VASP, 6 runs (210 atoms): 2,199 to 4,688 s each on 32 vCPUs (AMD EPYC).", "PBEsol single point with optical matrix elements, in VASP, 6 runs (210 atoms): 1,184 to 2,344 s each on 32 vCPUs (AMD EPYC, Intel Xeon).", "LDA single point with optical matrix elements, in VASP, 6 runs (210 atoms): 875 to 2,287 s each on 32 vCPUs (AMD EPYC, Intel Xeon)."]}